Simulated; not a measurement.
{"formula": "BaZrWO6", "space_group": "P-31c", "property": "elastic stiffness", "method": {"name": "r²SCAN, from the stresses under strains of about 1% with the atoms relaxed, at 0 K", "program": "dft", "known_error": "In our tests of r²SCAN on semiconductors and insulators without moments, the bulk modulus was typically 6% from the measured one (167 crystals), and the shear modulus 4%, mostly too high (57)."}, "notes": ["The constants are the independent ones, in Voigt's notation, with x along a and y in the plane of a and b.", "The first three moduli are a polycrystal's, as Hill's means of Reuss's and Voigt's bounds, and they give the sound speeds and the Debye temperature. The hydrostatic bulk modulus is a single crystal's, in the limit of zero pressure. The minimum conductivity is Cahill's estimate of what vibrations alone would carry in the same solid fully disordered, at high temperature, and isn't the crystal's.", "An elastically stable crystal can still have unstable vibrations.", "The values leave out spin–orbit coupling.", "The remaining notes are on the crystal's structure and ground state.", "In a wide-gap oxide of Ti, V, Nb, Ta, Mo or W, the gap in r²SCAN is typically 0 to 15% below the measured edge of absorption, by our tests."], "structure": {"cell": {"a": 5.416, "c": 11.268}, "sites": [["Ba", "2b", 0, 0, 0], ["Zr", "2c", "1/3", "2/3", 0.25], ["W", "2d", "2/3", "1/3", 0.25], ["O", "12i", 0.0226, 0.4018, 0.6517]], "relaxed_in": "r²SCAN", "starting_structure": "a calculated one from the Alexandria database"}, "values": {"bulk_modulus_GPa": 91.6, "shear_modulus_GPa": 36.2, "young_modulus_GPa": 96.0, "poisson_ratio": 0.33, "elastically_stable": true, "elastic_constants_GPa": {"C11": 208, "C12": 116, "C13": 50.2, "C33": 88.8, "C44": 30.9, "C15": 16.0}, "density_g_per_cm3": 5.9, "hydrostatic_bulk_modulus_GPa": 79.0, "bulk_modulus_bounds_GPa": [79.0, 104], "shear_modulus_bounds_GPa": [31.6, 40.9], "universal_anisotropy_index": 1.8, "bulk_over_shear_modulus": 2.53, "young_moduli_along_x_y_z_GPa": [118, 118, 73.3], "linear_compressibilities_along_x_y_z_per_TPa": [1.62, 1.62, 9.42], "longitudinal_sound_speed_km_per_s": 4.87, "transverse_sound_speed_km_per_s": 2.48, "mean_sound_speed_km_per_s": 2.78, "debye_temperature_K": 329, "minimum_lattice_thermal_conductivity_W_per_m_K": 0.86}, "ground_state": {"method": "r²SCAN", "program": "dft", "energy_above_hull_meV_per_atom": 91, "magnetic_order": "none"}, "run_times": {"this_property": ["r²SCAN relaxation in a fixed cell for the elastic constants, 5 runs (18 atoms, 75 k-points): from 6 s (1 step) to 24 s (6 steps) on 16 vCPUs (AMD EPYC), summing to 81 s."]}}